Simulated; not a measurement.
{"formula": "Ag2MoI4O14", "space_group": "C2/c", "property": "band gap", "method": {"name": "HSE06, without phonons or spin–orbit coupling, but for the values that name the coupling", "program": "dft", "known_error": "In our tests on 25 oxides of early transition metals to which it gave 2 to 4 eV, HSE06 missed the measured gap, mostly an edge of absorption, by 0.4 eV on average, and was usually too wide."}, "notes": ["HSE06's band edges were sought on its k-mesh, at points where the ground state's bands lie at or near their edges, and where its own levels pointed to a narrower gap. So a place that symmetry doesn't fix is usually taken from those bands, and is only rough.", "The change that spin–orbit coupling makes to the gap is from HSE06 made self-consistent with it.", "Coordinates of k are in the reciprocal axes of the conventional cell."], "structure": {"cell": {"a": 12.571, "b": 5.702, "c": 17.516, "beta": 99.07}, "sites": [["Ag", "8f", 0.1747, -0.0014, 0.4615], ["Mo", "4e", 0, 0.9264, 0.25], ["I", "8f", 0.0435, 0.4134, 0.5886], ["I", "8f", 0.2125, 0.5048, 0.8265], ["O", "8f", 0.0128, 0.151, 0.8592], ["O", "8f", 0.0493, 0.3062, 0.9976], ["O", "8f", 0.1093, 0.1107, 0.2552], ["O", "8f", 0.1146, 0.3707, 0.7491], ["O", "8f", 0.1224, 0.3899, 0.3907], ["O", "8f", 0.1619, 0.2553, 0.5681], ["O", "8f", 0.2362, 0.2547, 0.1213]], "relaxed_in": "r²SCAN", "starting_structure": "a measured one from the Crystallography Open Database"}, "values": {"band_gap_eV": 3.2, "gap_type": "indirect", "valence_top_at": "zone-boundary point k = (1, 0, 0)", "conduction_bottom_at": "near k = (0.07, 0.46, −0.01)", "least_direct_gap_eV": 3.34, "least_direct_gap_at": "zone-boundary point k = (1, 0, 0)", "band_gap_with_spin_orbit_eV": 3.14, "least_direct_gap_with_spin_orbit_eV": 3.26}, "ground_state": {"method": "r²SCAN", "program": "dft", "energy_above_hull_meV_per_atom": 0, "band_gap_eV": 2.12, "band_gap_with_spin_orbit_eV": 2.07, "magnetic_order": "none"}, "run_times": {"this_property": ["HSE06 single point with band energies (42 atoms, 15 k-points, bands at 8 k-points): 55 s on 32 vCPUs (AMD EPYC).", "HSE06 single point with band energies (42 atoms, 9 k-points, bands at 2 k-points): 43 s on 16 vCPUs (AMD EPYC).", "HSE06+SOC single point with band energies (42 atoms, 9 k-points, bands at 2 k-points): 3.2 min on 32 vCPUs (AMD EPYC).", "Together these used 2.4 vCPU-hours."]}}